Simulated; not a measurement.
{"series": "The ions of Co(chd)X, in the gas", "what_changes": "the ligand X", "about": "These values are gathered from the members' own records, and the series may have further members that aren't given here. A pair of members is compared in the methods that have both. The methods disagree on it if two put it in opposite orders, each by more than any stated margin, and it's otherwise too close to tell if one is within that margin. Signs are counted likewise. A percentage is null where the mean size is within the margin. Agreement between methods doesn't show that they're right.", "quantities": [{"quantity": "the vertical ionisation energy, in eV", "methods_and_checks": ["Single points in PySCF, in a triple-zeta basis with diffuse functions (quadruple zeta for CCSD(T)), on ωB97X-D3(BJ) structures, with a shared spin–orbit shift and, unless the value is vertical, zero-point energy. A member may never have been made. The check that follows covers only the members that are marked as within it. On 24 measured vertical ionisation energies of transition metals' compounds (d⁰ and d¹⁰ halides and oxides, metallocenes and two carbonyls), ωB97M-V is off by a mean of 0.22 eV (2.3%), which passes the limit of 5% that was set beforehand, as do its trends."], "members": [{"member": "CoCp(chd) (X = Cp)", "note": "The double hybrid lies 1.36 eV outside the other functionals' range for this value. Either side may be wrong, as where one determinant describes a species badly. In the reference determinant of B2GP-PLYP-D3(BJ), CoCp(chd)⁺ at the neutral's structure is a mixture of spins (⟨S²⟩ is 1.52, against 0.75 for a pure doublet), which makes B2GP-PLYP-D3(BJ) less sure.", "ωB97M-V": 6.67, "PBE0-D3(BJ)": 6.54, "r²SCAN-D4": 6.67, "B2GP-PLYP-D3(BJ)": 8.03}, {"member": "Co(MeCp)(chd) (X = MeCp, methylcyclopentadienyl)", "note": "The double hybrid lies 1.35 eV outside the other functionals' range for this value. Either side may be wrong, as where one determinant describes a species badly. In the reference determinant of B2GP-PLYP-D3(BJ), Co(MeCp)(chd)⁺ at the neutral's structure is a mixture of spins (⟨S²⟩ is 1.50, against 0.75 for a pure doublet), which makes B2GP-PLYP-D3(BJ) less sure.", "ωB97M-V": 6.6, "PBE0-D3(BJ)": 6.47, "r²SCAN-D4": 6.58, "B2GP-PLYP-D3(BJ)": 7.95}, {"member": "CoH(chd) (X = H)", "note": "In the reference determinant of CCSD(T), CoH(chd) is a mixture of spins (⟨S²⟩ is 2.37, against 2.00 for a pure triplet), which makes CCSD(T) and B2GP-PLYP-D3(BJ) less sure.", "ωB97M-V": 7.52, "PBE0-D3(BJ)": 7.49, "r²SCAN-D4": 7.6, "B2GP-PLYP-D3(BJ)": 7.35, "CCSD(T)": 7.57}, {"member": "Co(NH2)(chd) (X = NH2, amido)", "note": "The methods disagree on the spin of Co(NH2)(chd): the singlet is lower in B2GP-PLYP-D3(BJ), by up to 0.81 eV. The relaxed Co(NH2)(chd) is taken as the triplet in every method. In ωB97M-V, Co(NH2)(chd)⁺ at the neutral's structure is a mixture of spins (⟨S²⟩ is 1.40, against 0.75 for a pure doublet), and no energy is corrected for that. Its own record has more doubts.", "ωB97M-V": 7.07, "PBE0-D3(BJ)": 6.95, "r²SCAN-D4": 6.78, "B2GP-PLYP-D3(BJ)": 6.9, "CCSD(T)": 7.08}], "agreement": {"margin": 0.05, "all methods": {"on_each_member's_sign": {"agree": 4, "disagree": 0}, "on_each_pair's_order": {"agree": 2, "disagree": 4}}, "PBE0-D3(BJ) against ωB97M-V": {"on_each_member's_sign": {"agree": 4, "disagree": 0}, "on_each_pair's_order": {"agree": 6, "disagree": 0}, "mean_difference": -0.102, "mean_absolute_difference_as_percent_of_the_mean_size": 1.5, "mean_absolute_difference_in_changes_between_members_as_percent_of_their_mean_size": 9.8}, "r²SCAN-D4 against ωB97M-V": {"on_each_member's_sign": {"agree": 4, "disagree": 0}, "on_each_pair's_order": {"agree": 6, "disagree": 0}, "mean_difference": -0.0575, "mean_absolute_difference_as_percent_of_the_mean_size": 1.4, "mean_absolute_difference_in_changes_between_members_as_percent_of_their_mean_size": 35.8}, "B2GP-PLYP-D3(BJ) against ωB97M-V": {"on_each_member's_sign": {"agree": 4, "disagree": 0}, "on_each_pair's_order": {"agree": 2, "disagree": 4}, "mean_difference": 0.593, "mean_absolute_difference_as_percent_of_the_mean_size": 10.9, "mean_absolute_difference_in_changes_between_members_as_percent_of_their_mean_size": 193.4}, "CCSD(T) against ωB97M-V": {"on_each_member's_sign": {"agree": 2, "disagree": 0}, "on_each_pair's_order": {"agree": 1, "disagree": 0}, "mean_difference": 0.03, "mean_absolute_difference_as_percent_of_the_mean_size": 0.4, "mean_absolute_difference_in_changes_between_members_as_percent_of_their_mean_size": 8.9}}}, {"quantity": "the adiabatic ionisation energy, in eV", "methods_and_checks": ["Single points in PySCF, in a triple-zeta basis with diffuse functions (quadruple zeta for CCSD(T)), on ωB97X-D3(BJ) structures, with a shared spin–orbit shift and, unless the value is vertical, zero-point energy. A member may never have been made. Each ion has the lowest form that any start reached. Other isomers weren't searched for, and may lie lower. The check that follows covers only the members that are marked as within it. On 23 measured adiabatic ionisation energies of transition metals' compounds (small oxides, carbonyls, Cp compounds and three monofluorides), ωB97M-V is off by a mean of 0.22 eV (2.9%), which passes the limit of 5% that was set beforehand, as do its trends."], "members": [{"member": "CoCp(chd) (X = Cp)", "note": "The double hybrid lies 1.00 eV outside the other functionals' range for this value. Either side may be wrong, as where one determinant describes a species badly. In the reference determinant of B2GP-PLYP-D3(BJ), CoCp(chd)⁺ is a mixture of spins (⟨S²⟩ is 1.04, against 0.75 for a pure doublet), which makes B2GP-PLYP-D3(BJ) less sure.", "ωB97M-V": 6.23, "PBE0-D3(BJ)": 6.19, "r²SCAN-D4": 6.31, "B2GP-PLYP-D3(BJ)": 7.3}, {"member": "Co(MeCp)(chd) (X = MeCp, methylcyclopentadienyl)", "note": "The double hybrid lies 0.70 eV outside the other functionals' range for this value. Either side may be wrong, as where one determinant describes a species badly. In the reference determinant of B2GP-PLYP-D3(BJ), Co(MeCp)(chd)⁺ is a mixture of spins (⟨S²⟩ is 1.00, against 0.75 for a pure doublet), which makes B2GP-PLYP-D3(BJ) less sure.", "ωB97M-V": 6.15, "PBE0-D3(BJ)": 6.1, "r²SCAN-D4": 6.22, "B2GP-PLYP-D3(BJ)": 6.92}, {"member": "CoH(chd) (X = H)", "note": "CoH(chd)⁺ has 1 new C–H contact at a bonding distance (1.14 Å). So this value isn't comparable with an intact ion's. In the reference determinant of CCSD(T), CoH(chd) is a mixture of spins (⟨S²⟩ is 2.37, against 2.00 for a pure triplet), which makes CCSD(T) and B2GP-PLYP-D3(BJ) less sure. In ωB97M-V, CoH(chd)⁺ is a mixture of spins (⟨S²⟩ is 1.17, against 0.75 for a pure doublet), and no energy is corrected for that.", "ωB97M-V": 6.7, "PBE0-D3(BJ)": 6.7, "r²SCAN-D4": 6.88, "B2GP-PLYP-D3(BJ)": 6.37, "CCSD(T)": 6.75}, {"member": "Co(NH2)(chd) (X = NH2, amido)", "note": "The methods disagree on the spin of Co(NH2)(chd): the singlet is lower in B2GP-PLYP-D3(BJ), by up to 0.81 eV. The relaxed Co(NH2)(chd) is taken as the triplet in every method. The methods disagree on the spin of Co(NH2)(chd)⁺: the doublet is lower in r²SCAN-D4 and B2GP-PLYP-D3(BJ), by up to 0.29 eV. The relaxed Co(NH2)(chd)⁺ is taken as the quartet in every method. Its own record has more doubts.", "ωB97M-V": 6.44, "PBE0-D3(BJ)": 6.46, "r²SCAN-D4": 6.68, "B2GP-PLYP-D3(BJ)": 6.32, "CCSD(T)": 6.64}], "agreement": {"margin": 0.05, "all methods": {"on_each_member's_sign": {"agree": 4, "disagree": 0}, "on_each_pair's_order": {"agree": 1, "disagree": 4, "too_close_to_tell": 1}}, "PBE0-D3(BJ) against ωB97M-V": {"on_each_member's_sign": {"agree": 4, "disagree": 0}, "on_each_pair's_order": {"agree": 6, "disagree": 0}, "mean_difference": -0.0175, "mean_absolute_difference_as_percent_of_the_mean_size": 0.4, "mean_absolute_difference_in_changes_between_members_as_percent_of_their_mean_size": 13.4}, "r²SCAN-D4 against ωB97M-V": {"on_each_member's_sign": {"agree": 4, "disagree": 0}, "on_each_pair's_order": {"agree": 6, "disagree": 0}, "mean_difference": 0.142, "mean_absolute_difference_as_percent_of_the_mean_size": 2.2, "mean_absolute_difference_in_changes_between_members_as_percent_of_their_mean_size": 32.8}, "B2GP-PLYP-D3(BJ) against ωB97M-V": {"on_each_member's_sign": {"agree": 4, "disagree": 0}, "on_each_pair's_order": {"agree": 1, "disagree": 4, "too_close_to_tell": 1}, "mean_difference": 0.347, "mean_absolute_difference_as_percent_of_the_mean_size": 9.0, "mean_absolute_difference_in_changes_between_members_as_percent_of_their_mean_size": 273.7}, "CCSD(T) against ωB97M-V": {"on_each_member's_sign": {"agree": 2, "disagree": 0}, "on_each_pair's_order": {"agree": 1, "disagree": 0}, "mean_difference": 0.125, "mean_absolute_difference_as_percent_of_the_mean_size": 1.9, "mean_absolute_difference_in_changes_between_members_as_percent_of_their_mean_size": 57.7}}}, {"quantity": "the adiabatic electron affinity, in eV", "methods_and_checks": ["Single points in PySCF, in a triple-zeta basis with diffuse functions (quadruple zeta for CCSD(T)), on ωB97X-D3(BJ) structures, with a shared spin–orbit shift and, unless the value is vertical, zero-point energy. A member may never have been made. Each ion has the lowest form that any start reached. Other isomers weren't searched for, and may lie lower. The check that follows covers only the members that are marked as within it. On 36 measured adiabatic electron affinities of transition metals' compounds (mostly oxides and carbonyls, with only two halides), ωB97M-V is off by a mean of 0.20 eV (9.8%), which passes the limit of 12% that was set beforehand, as do its trends."], "members": [{"member": "CoCp(chd) (X = Cp)", "note": "The double hybrid lies 0.94 eV outside the other functionals' range for this value. Either side may be wrong, as where one determinant describes a species badly. In ωB97M-V, CoCp(chd)⁻ is a mixture of spins (⟨S²⟩ is 0.90, against 0.75 for a pure doublet), and no energy is corrected for that.", "ωB97M-V": 0.11, "PBE0-D3(BJ)": 0.07, "r²SCAN-D4": -0.09, "B2GP-PLYP-D3(BJ)": -1.02}, {"member": "Co(MeCp)(chd) (X = MeCp, methylcyclopentadienyl)", "note": "The double hybrid lies 0.95 eV outside the other functionals' range for this value. Either side may be wrong, as where one determinant describes a species badly. In the reference determinant of B2GP-PLYP-D3(BJ), Co(MeCp)(chd)⁻ is a mixture of spins (⟨S²⟩ is 1.40, against 0.75 for a pure doublet), which makes B2GP-PLYP-D3(BJ) less sure.", "ωB97M-V": 0.07, "PBE0-D3(BJ)": 0.03, "r²SCAN-D4": -0.13, "B2GP-PLYP-D3(BJ)": -1.08}, {"member": "CoH(chd) (X = H)", "note": "The methods disagree on the spin of CoH(chd)⁻: the doublet is lower in r²SCAN-D4 and B2GP-PLYP-D3(BJ), by up to 0.34 eV. The relaxed CoH(chd)⁻ is taken as the quartet in every method. In the reference determinant of CCSD(T), CoH(chd) is a mixture of spins (⟨S²⟩ is 2.37, against 2.00 for a pure triplet), which makes CCSD(T) and B2GP-PLYP-D3(BJ) less sure.", "ωB97M-V": 0.59, "PBE0-D3(BJ)": 0.58, "r²SCAN-D4": 0.54, "B2GP-PLYP-D3(BJ)": 0.66, "CCSD(T)": 0.63}, {"member": "Co(NH2)(chd) (X = NH2, amido)", "note": "The methods disagree on the spin of Co(NH2)(chd): the singlet is lower in B2GP-PLYP-D3(BJ), by up to 0.81 eV. The relaxed Co(NH2)(chd) is taken as the triplet in every method. The methods disagree on the spin of Co(NH2)(chd)⁻: the doublet is lower in r²SCAN-D4 and B2GP-PLYP-D3(BJ), by up to 0.40 eV. The relaxed Co(NH2)(chd)⁻ is taken as the quartet in every method. Its own record has more doubts.", "ωB97M-V": 0.54, "PBE0-D3(BJ)": 0.46, "B2GP-PLYP-D3(BJ)": 0.65, "CCSD(T)": 0.56}]}, {"quantity": "the peak of the total cross section for ionisation by electrons, in Å²", "methods_and_checks": ["The binary-encounter-Bethe (BEB) model, on PySCF's Hartree–Fock orbitals with its threshold moved to DFT's ionisation energy, or on G₀W₀'s levels from ωB97X-D3(BJ). Both have core potentials beyond Ne. On 1 measured peak cross section of a transition metal's compound, BEB on Hartree–Fock's levels is off by 0.30 Å² (2.0%), but that is too few to judge."], "members": [{"member": "CoCp(chd) (X = Cp)", "BEB on Hartree–Fock's levels": 27.2, "BEB on G₀W₀'s levels": 32.3}, {"member": "Co(MeCp)(chd) (X = MeCp, methylcyclopentadienyl)", "BEB on Hartree–Fock's levels": 29.7, "BEB on G₀W₀'s levels": 35.3}, {"member": "CoH(chd) (X = H)", "note": "In the reference determinant of CCSD(T), CoH(chd) is a mixture of spins (⟨S²⟩ is 2.37, against 2.00 for a pure triplet), which makes CCSD(T) and B2GP-PLYP-D3(BJ) less sure.", "BEB on Hartree–Fock's levels": 16.6, "BEB on G₀W₀'s levels": 19.6}, {"member": "Co(NH2)(chd) (X = NH2, amido)", "note": "The methods disagree on the spin of Co(NH2)(chd): the singlet is lower in B2GP-PLYP-D3(BJ), by up to 0.81 eV. The relaxed Co(NH2)(chd) is taken as the triplet in every method. In the reference determinant of CCSD(T), Co(NH2)(chd) is a mixture of spins (⟨S²⟩ is 2.44, against 2.00 for a pure triplet), which makes CCSD(T) and B2GP-PLYP-D3(BJ) less sure.", "BEB on Hartree–Fock's levels": 19.7, "BEB on G₀W₀'s levels": 22.5}], "agreement": {"BEB on G₀W₀'s levels against BEB on Hartree–Fock's levels": {"on_each_member's_sign": {"agree": 4, "disagree": 0}, "on_each_pair's_order": {"agree": 6, "disagree": 0}, "mean_difference": 4.12, "mean_absolute_difference_as_percent_of_the_mean_size": 17.7, "mean_absolute_difference_in_changes_between_members_as_percent_of_their_mean_size": 22.4}}}, {"quantity": "the mean static electronic polarisability, in Å³", "methods_and_checks": ["ωB97M-V without its VV10 term, in PySCF, with all electrons in x2c-TZVPPall and diffuse functions. The polarisability is the electronic part alone, from the dipole in small static fields. The check that follows covers only the members that are marked as within it. On 16 measured polarisabilities (of hydrides, halides, three metallocenes and OsO4), ωB97M-V is off by a mean of 0.31 Å³ (3.6%), which passes the limit of 6% that was set beforehand, as do its trends."], "members": [{"member": "CoCp(chd) (X = Cp)", "ωB97M-V": 21.1}, {"member": "Co(MeCp)(chd) (X = MeCp, methylcyclopentadienyl)", "ωB97M-V": 23.0}, {"member": "CoH(chd) (X = H)", "note": "In the reference determinant of CCSD(T), CoH(chd) is a mixture of spins (⟨S²⟩ is 2.37, against 2.00 for a pure triplet), which makes CCSD(T) and B2GP-PLYP-D3(BJ) less sure.", "ωB97M-V": 14.8}, {"member": "Co(NH2)(chd) (X = NH2, amido)", "note": "The methods disagree on the spin of Co(NH2)(chd): the singlet is lower in B2GP-PLYP-D3(BJ), by up to 0.81 eV. The relaxed Co(NH2)(chd) is taken as the triplet in every method. In the reference determinant of CCSD(T), Co(NH2)(chd) is a mixture of spins (⟨S²⟩ is 2.44, against 2.00 for a pure triplet), which makes CCSD(T) and B2GP-PLYP-D3(BJ) less sure.", "ωB97M-V": 16.1}]}]}